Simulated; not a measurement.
{"compound": "Zn(C9H12N2)(acac)2", "formula": "C19H26N2O4Zn", "g_per_mol": 411.8, "ligands_with_charges_guessed_from_their_bond_lengths": {"C9H12N2": "c1cc(N2CCCC2)ccn1, bound by 1 N", "acac": "CC(=O)C=C(C)[O-], bound by 2 O"}, "crystal": "The start is a measured structure (at 293 K, Anthony et al., 2003, doi:10.1021/cg0340594; COD 4517357). As it's used here, it's in Fdd2 and is made of molecules, with 2 C19H26N2O4Zn in a primitive cell.", "method": "Plane-wave PAW DFT in VASP 6.6.1, at 520 eV, without spin–orbit coupling. rev-vdW-DF2 relaxed the crystal, with its cell and in its starting symmetry unless a mode at Γ proved clearly unstable, and the free molecule. r²SCAN-D4, r²SCAN+rVV10 and, in all but the dearest crystals, PBE0-D4 are single points on those structures. The compound is taken to stay this crystal and to evaporate whole: melting, other crystal forms, the loss of a ligand and decomposition weren't calculated, so a value doesn't show that it can be sublimed. Each molecule is in a cube that keeps it over 9 Å from its images, with a dipole correction. The crystal's k-mesh is 2×2×1 for its energies, in a primitive cell of 8.2×8.2×14.8 Å, and repeats over at least 10.5 Å for its relaxation. PBE0's exact exchange is cut off at 7 Å in both phases. No larger or smaller molecule was tried in the vapour. Its vibrations weren't calculated, so it has no vapour pressure, and the crystal's stability is untested.", "known_errors": ["In a check against measurements, rev-vdW-DF2 met our marks for enthalpies and temperatures, but missed our mark for changes between like compounds. They're mostly halides, carbonyls, cyclopentadienyls and β-diketonates, with no amide or alkoxide. Some vibrations, single points and gases' shapes were redone after its first scores.", "On 69 measured crystals the enthalpy's mean error was 13% in rev-vdW-DF2, 13% in r²SCAN-D4, 19% in r²SCAN+rVV10 and 11% in PBE0-D4, with biases of +8%, +3%, +17% and +3%. Part of that is the measurements', as two of one compound differ by 13% on average, in the 39 that have several. In rev-vdW-DF2 the change between 92 like pairs was off by 14 kJ/mol (81% of its mean size), with the right sign in 40 of the 53 changes of 10 kJ/mol or more.", "On 29, the kelvins at which a measured pressure is reached were off by 8%, 12%, 8% and 12%, in that order of methods, and the pressures by a mean 1.0, 1.6, 1.0 and 1.7 powers of ten. For the 16 metal-organics, hypothetical packings included, log10 of the calculated pressure over the measured one averaged +1.2, +1.9, +0.1 and +2.4, and 9 M(acac)3's entropies of sublimation were 12 to 20% too high, which r²SCAN+rVV10's high enthalpies offset.", "Hypothetical packings were off by 24% in 25 enthalpies and 15% in 6 temperatures, in rev-vdW-DF2. The worst temperature, ZrBr4's, was off by -44%.", "A second DFT program, our DFT code, repeated 44 early crystals' static energies on the same structures. It differed by a mean 1.5% in r²SCAN+rVV10, but was always lower in rev-vdW-DF2: by 4 to 7% for compounds with carbon, and by up to 18% for halides.", "In small crystals, 680 eV (six tested) or finer grids (five) moved the static energies by 0.6% at most. Another 3 Å on the least vacuum and the mesh's least repeat (eleven) moved them by up to 0.3%, or 2% in SbI3. A larger cell for the vibrations moved six crystals' entropies by up to 1.6%, and their lowest optical modes by up to 7%, but in 39 whose first cell had forces of over 0.04 eV/Å it moved the entropy by up to 6%, and in 17 of those a low mode by 10 to 58%. ", "For a random 30 early molecules of over 35 atoms, a longer search of the gas's shapes, from another seed, gained at most 0.6 kJ/mol (0.3% of the static energy). "], "spin": {"net_unpaired_electrons": "0", "about": "No other spin of the crystal's own molecule was calculated."}, "sublimation": [{"change": "Zn(C9H12N2)(acac)2, crystal → Zn(C9H12N2)(acac)2, gas", "static_energy_kJ_per_mol": {"rev-vdW-DF2": 202.4, "r²SCAN-D4": 193.7, "r²SCAN+rVV10": 215.9, "PBE0-D4": 180.4, "range": "35.5 kJ/mol, 18% of their mean size"}, "enthalpy_at_298_K_kJ_per_mol_guessed_as_2RT_less": {"rev-vdW-DF2": 197.4, "r²SCAN-D4": 188.8, "r²SCAN+rVV10": 210.9, "PBE0-D4": 175.5, "range": "35.4 kJ/mol, 18% of their mean size"}}], "parts_of_the_first_static_energy_kJ_per_mol": {"parting_the_rigid_molecules_in_rev-vdW-DF2": 213.1, "their_relaxing_in_the_gas_in_rev-vdW-DF2": -10.7, "the_D4_term_of_r²SCAN-D4": 102.7, "the_D4_term_of_PBE0-D4": 174.2}, "in_rev-vdW-DF2": {"mean_bonds_Å": {"measured": {"Zn–O": 2.028, "Zn–N": 2.037}, "relaxed_crystal": {"Zn–O": 2.05, "Zn–N": 2.038}, "gas": {"Zn–O": 2.047, "Zn–N": 2.057}}, "crystal": {"density_g_per_cm3": 1.479, "short_contacts_between_molecules_Å": {"C···H": 2.56, "O···H": 2.44, "N···H": 2.63, "Zn···C": 3.81}, "space_group": "Fdd2", "hall_symbol": "F 2 -2d", "cell_Å_and_degrees": [11.087, 27.391, 12.176, 90.0, 90.0, 90.0], "fractional_sites": "Zn 0.0000 0.5000 0.6265; O 0.6155 0.9514 0.6950; O 0.8632 0.9488 0.1403; N 0.0000 0.5000 0.1158; N 0.0000 0.5000 0.4591; C 0.8907 0.5007 0.2879; C 0.4744 0.8877 0.7376; C 0.0000 0.5000 0.2267; C 0.3960 0.5002 0.9011; C 0.5878 0.9105 0.7412; C 0.8698 0.9071 0.1871; C 0.6888 0.8869 0.8057; C 0.7560 0.8769 0.1863; C 0.8900 0.5004 0.0486; C 0.4366 0.9887 0.9333; H 0.8030 0.5012 0.2471; H 0.4651 0.8525 0.7789; H 0.8134 0.0000 0.9498; H 0.7681 0.8817 0.7522; H 0.6628 0.8517 0.8419; H 0.7175 0.9118 0.8721; H 0.6787 0.8999 0.2101; H 0.7610 0.8451 0.2407; H 0.7392 0.8638 0.1017; H 0.3239 0.9736 0.0798; H 0.8458 0.5366 0.0529; H 0.4423 0.9489 0.9216; H 0.8789 0.5034 0.8678"}, "gas": {"Zn(C9H12N2)(acac)2": {"search": "The learned potential OrbMol-v2 relaxed 24 shaken starts, with any groups turned, and no other isomer tried. DFT relaxed the shape that it has in the crystal's start, and the potential's lowest. They ended within 0.3 kJ/mol.", "ligand_atoms_at_bonding_distance": "Zn has 1 N and 4 O", "dipole_D": 8.35, "structure_Å": "Zn -0.862 -0.910 0.105; O -1.197 -2.285 -1.315; O -2.324 0.307 -0.758; O 0.533 -2.198 0.977; O -2.042 -1.134 1.711; N 3.418 3.609 -0.418; N 0.548 0.578 -0.067; C 2.816 1.339 0.186; C 1.135 2.833 -0.670; C -3.296 -1.424 -2.087; C -0.972 -3.081 2.609; C 2.488 2.627 -0.305; C 1.835 0.371 0.287; C 0.223 1.802 -0.538; C -2.274 -2.389 -2.002; C -3.271 -0.150 -1.484; C 0.221 -3.070 1.858; C -2.000 -2.123 2.525; C -2.415 -3.677 -2.781; C -4.438 0.788 -1.706; C 1.247 -4.157 2.096; C -3.180 -2.229 3.465; C 3.148 4.924 -1.005; C 4.806 3.474 0.031; C 4.545 5.525 -1.184; C 5.338 4.908 -0.026; H 3.836 1.088 0.478; H 0.791 3.796 -1.044; H -4.165 -1.672 -2.696; H -1.094 -3.881 3.340; H 2.060 -0.630 0.660; H -0.826 1.933 -0.811; H -1.556 -3.783 -3.461; H -3.346 -3.724 -3.361; H -2.377 -4.527 -2.082; H -4.071 1.730 -2.142; H -4.885 1.036 -0.730; H -5.209 0.362 -2.360; H 2.209 -3.696 2.370; H 1.409 -4.706 1.155; H 0.947 -4.862 2.882; H -3.258 -1.299 4.050; H -3.102 -3.084 4.150; H -4.105 -2.316 2.875; H 2.605 4.822 -1.958; H 2.525 5.537 -0.324; H 4.848 3.046 1.046; H 5.374 2.802 -0.642; H 4.969 5.201 -2.148; H 4.533 6.623 -1.170; H 5.102 5.431 0.916; H 6.426 4.946 -0.172"}}}, "run_times": ["r²SCAN single point on a molecule, to choose its spin, in VASP (52 atoms): 81 s on 16 vCPUs (AMD EPYC).", "rev-vdW-DF2 relaxation of a crystal and its cell in VASP (104 atoms): 1,405 s on 16 vCPUs (AMD EPYC).", "single points on a crystal, up to r²SCAN+rVV10, in VASP (104 atoms): 341 s on 16 vCPUs (AMD EPYC).", "single points on a crystal, up to PBE0, in VASP (104 atoms): 2,828 s on 16 vCPUs (AMD EPYC).", "rev-vdW-DF2 single point on a molecule in its crystal's shape, in VASP (52 atoms): 252 s on 16 vCPUs (AMD EPYC).", "a search of a molecule's shapes, with the learned potential OrbMol-v2 (52 atoms): 88 s on 8 vCPUs (Intel Xeon).", "rev-vdW-DF2 relaxation of a molecule in VASP, 2 runs (52 atoms): 1,483 to 4,270 s each on 16 vCPUs (AMD EPYC, Intel Xeon).", "single points on a molecule, up to r²SCAN+rVV10, in VASP (52 atoms): 684 s on 16 vCPUs (AMD EPYC).", "single points on a molecule, up to PBE0, in VASP (52 atoms): 689 s on 16 vCPUs (AMD EPYC)."]}